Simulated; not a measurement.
{"formula": "Lu5Co4Si14", "space_group": "P2_1/c", "property": "Bader charges", "method": {"name": "r²SCAN, with Bader's analysis of the density", "program": "our DFT code", "known_error": "In our tests on over 100 crystals, our DFT code's and VASP's mean charges of an element differed by 0.01 e in the median, and by about 0.3 e at most, in perchlorates, where our DFT code's match a calculation with all the electrons."}, "notes": ["Sites are numbered by element in the order of the structure's list, and are given only where an element's atoms differ by 0.05 e or more.", "A Bader charge is not an oxidation state: in a salt it's usually smaller, and in an alloy it also counts how the atoms share the space.", "Our own script averages the atoms' charges, and gives any maximum of the density on a bond between two like atoms of a non-metal or metalloid to those atoms.", "Electrons between the atoms, as in an electride, count as an atom's unless the density has a maximum there.", "The remaining notes are on the crystal's structure and ground state.", "r²SCAN can give a metal moments that are too large, or that the real one lacks, and can choose the wrong order."], "caution": "The crystal's structure or ground state is in some doubt; see the notes after the results.", "structure": {"cell": {"a": 12.201, "b": 7.692, "c": 7.638, "beta": 98.8}, "sites": [["Lu", "2a", 0, 0, 0], ["Lu", "4e", 0.3651, 0.2481, 0.3422], ["Lu", "4e", 0.3654, 0.7491, 0.3399], ["Co", "4e", 0.0003, 0.6275, 0.8718], ["Co", "4e", 0.25, 0.5002, 0.5608], ["Si", "4e", 0.0001, 0.1648, 0.3354], ["Si", "4e", 0.178, 0.2266, 0.5499], ["Si", "4e", 0.1783, 0.0058, 0.7693], ["Si", "4e", 0.1786, 0.5059, 0.8175], ["Si", "4e", 0.1782, 0.7264, 0.038], ["Si", "4e", 0.4395, 0.0005, 0.1087], ["Si", "4e", 0.4413, 0.0003, 0.6125]], "relaxed_in": "r²SCAN", "starting_structure": "a calculated one from the Materials Project"}, "values": {"mean_charges_e": {"Lu": 1.6, "Co": -0.75, "Si": -0.36}, "charges_of_unlike_sites_e": {"Lu1": 1.64, "Lu2": 1.59, "Lu3": 1.59, "Co1": -0.54, "Co2": -0.95, "Si1": 0.04, "Si2": -0.18, "Si3": -0.16, "Si4": -0.18, "Si5": -0.18, "Si6": -0.82, "Si7": -1.02}, "mean_basin_volumes_Å3": {"Lu": 13.7, "Co": 13.3, "Si": 16.6}}, "ground_state": {"method": "r²SCAN", "program": "our DFT code", "energy_above_hull_meV_per_atom": 0, "magnetic_order": "ferromagnetic", "kind_of_order_is_decided_in_this_method": false}, "notes_on_the_results": {"notes": ["The remaining notes are on the crystal's structure and ground state.", "The magnetic order is undecided, since the lowest states are too close to rank with confidence."]}, "run_times": {"this_property": ["Our DFT code, r²SCAN single point with Bader charges (46 atoms, 140 k-points, spin-polarised): 7.3 min on 16 vCPUs (AMD EPYC)."]}}